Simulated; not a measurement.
{"formula": "InSb", "space_group": "F-43m", "property": "a dopant's or impurity's charge states, levels and formation energy", "of": {"defect": "Ta on In's site"}, "series": ["Guests on In's site in InSb (F-43m)", "Ta on In's site in different crystals"], "results": {"r²SCAN+rVV10": {"method": {"name": "r²SCAN+rVV10 supercell at one k-point, searched from several starting structures in PBEsol, corrected for its size, and set against HSE06's band edges, with the energies of the states that are stable or nearly so from a larger supercell of 128 atoms at four k-points", "program": "VASP 6.6.1 for the supercells and the alignment of the band edges, and our DFT code for the host's permittivities, gap in HSE06 and competing phases, with our own scripts for the search, the relaxations and the size correction", "known_error": "As it's run here, against 33 measured levels of 4d and 5d metals on a site (21 in Si or Ge), this method was 0.18 eV off on average, or 14% of the gap (35% at worst), and mostly too high, where guessing mid-gap is 26% off. Any that it didn't find in the gap (5) count as at its edge. That passed our mark. For impurities of all sorts it missed our pass mark in Ge, since it lacked over a fifth of the levels and it often mistook the change from one guest to another: 29 levels were 24% of the gap off on average, and mostly too high. The tests of the method as it's run here weren't blind: the calculation, and our rules for which values count, were refined after results on those cases had been seen, though nothing was fitted to them. Formation energies were checked only for 8 interstitial 3d metals in Si, and were 0.43 eV (16%) from measured ones on average, and mostly too low.", "formation_energies": "They are VASP's, all raised by 0.01 eV, which is our DFT code's difference from it on single points at a charge of +1, each with its own elements. That is because VASP's PAW files here are lighter."}, "values": {"host_band_gap_in_HSE06_eV": 0.36, "stable_charges": [2, 1, 0], "transition_levels": [{"charges": "+2/+1", "above_valence_band_eV": 0.02, "below_conduction_band_eV": 0.34}, {"charges": "+1/0", "above_valence_band_eV": 0.22, "below_conduction_band_eV": 0.14}], "formation_energy_with_fermi_level_at_valence_band_top_eV": {"+2": 2.39, "+1": 2.42, "0": 2.63, "-1": 3.67}, "formation_energy_with_fermi_level_in_mid_gap_eV": 2.6, "growth_for_these_energies": {"favours_the_defect": "most", "chemical_potentials_from_elements_at_0_K_eV": {"Ta": -0.26, "In": -0.23}, "in_equilibrium_with": ["solid TaSb₂ from the Materials Project", "solid Ta₅Sb₄ from the Materials Project"]}, "unpaired_electrons": {"+2": 0, "+1": 1, "0": 2}}, "bader_charges": {"method": "Bader's partition of r²SCAN+rVV10's density in our DFT code, on VASP's structures and spins, in units of e. They are usually much smaller than formal charges.", "by_the_cell's_charge": {"+2": {"guest": 1.19, "atom_that_it_replaces": 0.53, "nearest_neighbours": [{"element": "Sb", "count": 4, "mean_charge": -0.64, "in_the_perfect_crystal": -0.53}]}, "+1": {"guest": 1.12, "atom_that_it_replaces": 0.53, "nearest_neighbours": [{"element": "Sb", "count": 4, "mean_charge": -0.65, "in_the_perfect_crystal": -0.53}]}, "0": {"guest": 1.02, "atom_that_it_replaces": 0.53, "nearest_neighbours": [{"element": "Sb", "count": 4, "mean_charge": -0.65, "in_the_perfect_crystal": -0.53}]}}}, "second_code": {"method": "Our DFT code repeated the stable states in r²SCAN+rVV10 as single points on VASP's structures and spins, with its own PAW files and its own energies of the elements. It then searched each for a lower electronic state, with the spin free and the atoms held. The structures, the band edges, any change in a larger supercell and any hydrogen-like estimate are taken from the first calculation, so those aren't checked.", "levels_above_valence_band": {"(+2/+1)": {"VASP_eV": 0.02, "dft_eV": 0.03, "difference_as_percent_of_the_gap": 0.3}, "(+1/0)": {"VASP_eV": 0.22, "dft_eV": 0.22, "difference_as_percent_of_the_gap": -0.3}}, "formation_energy_from_the_elements_in_mid_gap": {"VASP_eV": 2.56, "dft_eV": 2.57, "difference_as_percent": 0.4}, "search_by_charge": {"+2": "It found no state more than 0.05 eV lower.", "+1": "It found no state more than 0.05 eV lower.", "0": "It found no state more than 0.05 eV lower."}}}, "HSE06": {"method": {"name": "HSE06 supercell at one k-point, with the atoms relaxed from where r²SCAN+rVV10 left them after a search in PBEsol, and corrected for its size, with r²SCAN+rVV10's changes of energy in a larger supercell of 128 atoms at four k-points", "program": "Our DFT code, after the semilocal runs in VASP 6.6.1, with our own scripts for the search, the relaxations and the size correction", "known_error": "As it's run here, against 33 measured levels of 4d and 5d metals on a site (21 in Si or Ge), this method was 0.12 eV off on average, or 10% of the gap (32% at worst), and mostly too high, where guessing mid-gap is 26% off. Any that it didn't find in the gap (6) count as at its edge. That passed our mark. For impurities of all sorts it missed our pass mark in Ge, since it lacked over a fifth of the levels and it often mistook the change from one guest to another: 30 levels were 24% of the gap off on average, and mostly too high. The tests of the method as it's run here weren't blind: the calculation, and our rules for which values count, were refined after results on those cases had been seen, though nothing was fitted to them."}, "values": {"host_band_gap_eV": 0.36, "stable_charges": [1, 0], "transition_levels": [{"charges": "+1/0", "above_valence_band_eV": 0.14, "below_conduction_band_eV": 0.22}]}}, "DD-RSH-CAM": {"method": {"name": "DD-RSH-CAM supercell at one k-point, with the atoms relaxed from where r²SCAN+rVV10 left them after a search in PBEsol, and corrected for its size, with r²SCAN+rVV10's changes of energy in a larger supercell of 128 atoms at four k-points", "program": "Our DFT code, after the semilocal runs in VASP 6.6.1, with our own scripts for the search, the relaxations and the size correction", "known_error": "As it's run here, against 31 measured levels of 4d and 5d metals on a site (21 in Si or Ge), this method was 0.17 eV off on average, or 13% of the gap (32% at worst), and mostly too high, where guessing mid-gap is 25% off. Any that it didn't find in the gap (6) count as at its edge. That passed our mark. It gave no value for 2 more. For impurities of all sorts it missed our pass mark in Ge, since it lacked over a fifth of the levels and it often mistook the change from one guest to another: 30 levels were 23% of the gap off on average, and mostly too high. The tests of the method as it's run here weren't blind: the calculation, and our rules for which values count, were refined after results on those cases had been seen, though nothing was fitted to them."}, "values": {"host_band_gap_eV": 0.44, "stable_charges": [1, 0], "transition_levels": [{"charges": "+1/0", "above_valence_band_eV": 0.12, "below_conduction_band_eV": 0.32}]}}}, "agreement": "The functionals r²SCAN+rVV10, HSE06 and DD-RSH-CAM agree that this defect can turn positive (a donor level), but not on its charges: in r²SCAN+rVV10 it is stable at a charge of +2, +1 and 0; in HSE06 and DD-RSH-CAM at +1 and 0. A level counts here however deep it is, and needn't dope the crystal. The one level that can be compared is (+1/0): r²SCAN+rVV10, HSE06 and DD-RSH-CAM put it 61%, 39% and 27% of the way up their gaps, and differ by 34% of the gap. These results aren't independent: the hybrids start from r²SCAN+rVV10's structures and spins, or from each other's, and try no other charge, and r²SCAN+rVV10 takes HSE06's band edges.", "formation_energy_from_the_elements_in_mid_gap": {"about": "The guest comes from its element at 0 K, and any atom that it replaces returns to its own, so no compound limits their chemical potentials. The Fermi level is in the middle of HSE06's gap, and each method has its own lowest charge there. The elements have r²SCAN's structures and magnetic orders in each method, but for weak moments and moves worth under 0.05 eV, and any change that r²SCAN found in a larger supercell is added in each. Unless it's noted otherwise, the r²SCAN and rev-vdW-DF2 values are VASP's, shifted by our DFT code's difference from it on single points in r²SCAN. The HSE06 value comes from the same code and supercells as its levels, with no dispersion forces. The rev-vdW-DF2 value comes from single points in VASP on r²SCAN's structures and spins, at each charge within 0.5 eV of the lowest in r²SCAN. HSE06's and rev-vdW-DF2's formation energies haven't been checked against measurements. The charge in mid-gap is +1 in r²SCAN+rVV10, 0 in HSE06, +1 in rev-vdW-DF2. HSE06's value rests on elemental Ta, and a hybrid is poorly suited to a metal with partly filled d bands.", "r²SCAN+rVV10": {"program": "VASP, shifted towards our DFT code", "charge": 1, "energy_eV": 2.57}, "HSE06": {"program": "our DFT code", "charge": 0, "energy_eV": 2.56, "by_charge_with_fermi_level_at_valence_band_top_eV": {"+1": 2.42, "0": 2.56}}, "rev-vdW-DF2": {"program": "VASP, shifted towards our DFT code", "charge": 1, "energy_eV": 2.49}, "agreement": {"on_the_sign": "they agree", "spread_eV": 0.08, "spread_as_percent_of_the_mean_size": 3}}, "explaining_quantities": {"about": "These are for the first supercell, and the charges that came out stable, except those whose energy is only an estimate. Each functional relaxes from the last one's structure, and stops once it's predicted to gain under 8 meV more (16 in r²SCAN, after its first step), so distances may be a few hundredths of an Å off its own minimum, or still the last one's. One k-point can split bonds that should be equal, by as much as 6% for a soft centre in a narrow gap, and so a splitting of that size doesn't show a real distortion. A guest's move off its site may be false too. Orbitals are Kohn–Sham ones at the supercell's one k-point, which misses the band edges, and count from that functional's own valence-band top with no correction for the cell's charge, so they aren't transition levels. The nearest atoms needn't all be bonded.", "host_band_edges_on_r²SCAN+rVV10's_structure_with_the_mean_potentials_aligned": {"r²SCAN+rVV10": {"valence_band_top_eV": 0.0, "conduction_band_bottom_eV": 0.11}, "HSE06": {"valence_band_top_eV": -0.2, "conduction_band_bottom_eV": 0.16}}, "host_static_permittivity_in_HSE06_principal_values": [16.0, 16.0, 16.0], "r²SCAN+rVV10": {"moments_and_shares": "within VASP's atomic spheres", "nearest_atoms_of_the_replaced_atom_Å": {"Sb": [2.82, 2.82, 2.82, 2.82]}, "by_charge": {"+2": {"no_atom_moved_in_this_functional": true, "nearest_atoms_Å": {"Sb": [2.67, 2.68, 2.7, 2.7]}, "guest_off_its_site_Å": 0.09, "largest_move_of_a_host_atom_Å": 0.22, "the_cell's_moment_μB": 0, "highest_filled_orbital": {"eV": -0.28, "percent_on_the_guest": 5}, "lowest_empty_orbital": {"eV": 0.23, "percent_on_the_guest": 63}}, "+1": {"nearest_atoms_Å": {"Sb": [2.73, 2.73, 2.74, 2.74]}, "guest_off_its_site_Å": 0.07, "largest_move_of_a_host_atom_Å": 0.15, "the_cell's_moment_μB": 1, "moment_on_the_guest_μB": 0.69, "highest_filled_orbital": {"eV": -0.13, "percent_on_the_guest": 56}, "lowest_empty_orbital": {"eV": 0.24, "percent_on_the_guest": 64}}, "0": {"nearest_atoms_Å": {"Sb": [2.75, 2.75, 2.75, 2.75]}, "guest_off_its_site_Å": 0.06, "largest_move_of_a_host_atom_Å": 0.11, "the_cell's_moment_μB": 2, "moment_on_the_guest_μB": 1.19, "highest_filled_orbital": {"eV": 0.01, "percent_on_the_guest": 60}, "lowest_empty_orbital": {"eV": 0.85, "percent_on_the_guest": 36}}}}, "HSE06": {"moments_and_shares": "Hirshfeld's and Voronoi's, in our DFT code", "nearest_atoms_of_the_replaced_atom_Å": {"Sb": [2.82, 2.82, 2.82, 2.82]}, "by_charge": {"+1": {"no_atom_moved_in_this_functional": true, "nearest_atoms_Å": {"Sb": [2.73, 2.73, 2.74, 2.74]}, "guest_off_its_site_Å": 0.07, "largest_move_of_a_host_atom_Å": 0.15, "the_cell's_moment_μB": 1, "moment_on_the_guest_μB": 0.85, "highest_filled_orbital": {"eV": -0.26, "percent_on_the_guest": 26}, "lowest_empty_orbital": {"eV": 0.61, "percent_on_the_guest": 50}}, "0": {"no_atom_moved_in_this_functional": true, "nearest_atoms_Å": {"Sb": [2.75, 2.75, 2.75, 2.75]}, "guest_off_its_site_Å": 0.06, "largest_move_of_a_host_atom_Å": 0.11, "the_cell's_moment_μB": 2, "moment_on_the_guest_μB": 1.53, "highest_filled_orbital": {"eV": -0.08, "percent_on_the_guest": 44}, "lowest_empty_orbital": {"eV": 1.19, "percent_on_the_guest": 30}}}}, "DD-RSH-CAM": {"moments_and_shares": "Hirshfeld's and Voronoi's, in our DFT code", "nearest_atoms_of_the_replaced_atom_Å": {"Sb": [2.82, 2.82, 2.82, 2.82]}, "by_charge": {"+1": {"no_atom_moved_in_this_functional": true, "nearest_atoms_Å": {"Sb": [2.73, 2.73, 2.74, 2.74]}, "guest_off_its_site_Å": 0.07, "largest_move_of_a_host_atom_Å": 0.15, "the_cell's_moment_μB": 1, "moment_on_the_guest_μB": 0.88, "highest_filled_orbital": {"eV": -0.26, "percent_on_the_guest": 3}, "lowest_empty_orbital": {"eV": 0.6, "percent_on_the_guest": 49}}, "0": {"no_atom_moved_in_this_functional": true, "nearest_atoms_Å": {"Sb": [2.75, 2.75, 2.75, 2.75]}, "guest_off_its_site_Å": 0.06, "largest_move_of_a_host_atom_Å": 0.11, "the_cell's_moment_μB": 2, "moment_on_the_guest_μB": 1.55, "highest_filled_orbital": {"eV": -0.13, "percent_on_the_guest": 39}, "lowest_empty_orbital": {"eV": 1.2, "percent_on_the_guest": 30}}}}}, "structure": {"host": {"relaxed_in": "r²SCAN+rVV10", "relaxed_by": "our DFT code", "cell": {"a": 6.521}, "sites": [["In", "4a", 0, 0, 0], ["Sb", "4c", 0.25, 0.25, 0.25]], "starting_structure": "a measured one from the Crystallography Open Database"}, "defect_in_r²SCAN+rVV10": {"supercell_vectors_Å": [[9.781, 0.0, -9.781], [0.0, 9.781, -9.781], [9.781, 9.781, 0.0]], "the_16_nearest_atoms_from_the_guest_by_charge_Å": {"+2": [["Sb", 1.51, 1.62, 1.5], ["Sb", -1.5, 1.64, -1.49], ["Sb", -1.59, -1.49, 1.61], ["Sb", 1.62, -1.48, -1.58], ["In", -3.27, -3.18, -0.03], ["In", -0.01, -3.18, -3.27], ["In", 3.3, -3.18, 0.06], ["In", 0.05, -3.18, 3.3], ["In", -3.26, 0.09, -3.26], ["In", 3.28, 0.1, 3.28], ["In", -3.27, 0.15, 3.29], ["In", 3.3, 0.16, -3.27], ["In", 0.06, 3.37, -3.27], ["In", -3.27, 3.37, 0.06], ["In", -0.03, 3.37, 3.29], ["In", 3.29, 3.38, -0.03]], "+1": [["Sb", 1.55, 1.62, 1.54], ["Sb", -1.55, 1.63, -1.55], ["Sb", -1.61, -1.53, 1.6], ["Sb", 1.64, -1.52, -1.58], ["In", -0.01, -3.19, -3.27], ["In", -3.28, -3.2, -0.01], ["In", 0.04, -3.19, 3.28], ["In", 3.3, -3.19, 0.03], ["In", -3.26, 0.09, -3.26], ["In", -3.27, 0.11, 3.27], ["In", 3.27, 0.09, 3.27], ["In", 3.29, 0.11, -3.26], ["In", -3.25, 3.33, 0.03], ["In", 3.27, 3.33, -0.02], ["In", 0.04, 3.35, -3.27], ["In", -0.02, 3.35, 3.28]], "0": [["Sb", -1.6, -1.55, 1.6], ["Sb", 1.61, -1.55, -1.59], ["Sb", -1.56, 1.64, -1.56], ["Sb", 1.57, 1.63, 1.57], ["In", -3.26, -3.21, 0.0], ["In", 0.01, -3.21, -3.26], ["In", 0.01, -3.2, 3.27], ["In", 3.27, -3.2, 0.01], ["In", -3.25, 0.08, -3.25], ["In", 3.26, 0.07, -3.25], ["In", -3.25, 0.07, 3.26], ["In", 3.26, 0.08, 3.26], ["In", 0.01, 3.31, -3.25], ["In", -3.25, 3.31, 0.01], ["In", 0.0, 3.31, 3.25], ["In", 3.25, 3.31, 0.0]]}}}, "notes": {"on all the methods": ["Charges from +2 to −4 were calculated, in a supercell of 54 atoms whose images lie 13.8 Å apart. There, at one mean-value k-point, away from Γ, VASP relaxed 37 defect structures with PBEsol, and then, with r²SCAN+rVV10, the best at each charge that the defect held. A relaxation stops, often at its first step in the second functional, once it is predicted to gain under 4 meV more in the first or 8 meV in the second (16 after its first step), and that gain is counted. One that runs out of steps may have up to 50 meV left. The size correction (after Kumagai and Oba) uses a static permittivity of 16.0, from our DFT code's perturbation theory with HSE06. That permittivity may not be converged. Of the structures in PBEsol, 12 began from random distortions, at charges of +2, +1 and 0. Where PBEsol left other forms near the best there, the lowest few were relaxed in r²SCAN+rVV10 too. That stage found no clearly lower state that is counted.", "Only the nearest neighbours are listed, so longer bonds may be left out.", "Every value leaves out spin–orbit coupling. It is strong in the 5d shell of Ta, so any level or spin that involves that shell is less sure.", "The host was relaxed with its symmetry kept. On a coarser k-mesh that both codes took, VASP's gap with the supercell's PAW files differs from our DFT code's in HSE06 by +0.021 eV (+5.8%), and in DD-RSH-CAM by +0.098 eV (+22.5%). The conduction-band bottom is set by our DFT code's gap, so depths below it from VASP's cells would change by as much against VASP's own.", "DD-RSH-CAM's share of exact exchange comes from the electronic permittivity in HSE06, since r²SCAN nearly closes the gap, and wasn't made self-consistent. Fitted to the screening in the random-phase approximation on r²SCAN's bands, its inverse range is 1.12 Å⁻¹.", "Spin–orbit coupling closes the host's gap in r²SCAN, or nearly does, and may invert its bands, so that gap's change may understate how far the edges move.", "The search can still miss a lower structure. In 91 settled defects of a random sample, twelve further random starting structures at each charge that they held lowered the least energy at some Fermi level by over 0.1 eV in 11, in r²SCAN's first supercell. The median of those falls was 0.4 eV (17% of the gap), and the largest 1.9 eV. Counting unstable charges too, 27 of 424 states fell by over 0.1 eV. This record's values include no such further random structures.", "To scale any error here, 0.1 eV is 28% of this crystal's gap in HSE06. The tests and other runs of ours that the methods' notes cite mostly used earlier builds of the programs."], "on r²SCAN+rVV10": ["Aligned by the mean electrostatic potential, HSE06's valence-band top lies 0.20 eV below r²SCAN+rVV10's, and its conduction-band bottom 0.05 eV above r²SCAN+rVV10's, whose gap is 0.11 eV with the supercell's settings. Spin–orbit coupling is left out, and may narrow that gap by up to a few tenths of an eV. Unless it is said below, a deep level stays put while those edges move, so its depth changes by that edge's shift.", "With r²SCAN+rVV10, VASP also relaxed the states that are stable or nearly so in a larger supercell, of 128 atoms whose images lie 18.4 Å apart, and corrected them likewise. That changed their energies by −0.03 eV at +2, +0.01 eV at +1, +0.03 eV at +1 with the electron trapped and +0.02 eV at 0. In that cell they and the perfect crystal were last relaxed with four k-points in place of one, which by itself changed their energies by up to 0.02 eV, except that a state with a trapped or a widely spread carrier kept one, and takes that change from a state without it. The results include those changes, while the structures are the first cell's. Any other charge takes the change of the nearest one that was repeated without a trapped carrier. Counting from the valence-band top, the first cell alone gave (+1/0) at 0.21 eV.", "At a charge of +2, it has 4 Sb at 2.67 to 2.70 Å, where In had 4 Sb at 2.82 Å. At a charge of +1, with one unpaired electron and 77% of the atoms' spin on one Ta, it has 4 Sb at 2.73 Å, where In had 4 Sb at 2.82 Å. At a charge of 0, with two unpaired electrons and 78% of the atoms' spin on one Ta, it has 4 Sb at 2.75 Å, where In had 4 Sb at 2.82 Å.", "Where Ta has a partly filled d or f shell, its levels are less sure, since r²SCAN misplaces such a shell. That near the valence-band top, and at so high a charge, (+2/+1) may not lie in the gap at all, given the error of the correction for the cell's size.", "With the Fermi level at the valence-band top, the formation energy is 5.12 eV at a charge of −2, 6.78 eV at −3 and 8.62 eV at −4. By these runs those charges are never stable, and in a larger cell the defect may not keep them.", "The level (+2/+1) lies inside r²SCAN's own valence band, and would leave the gap if it moved with that edge to HSE06's. The charge +1 is stable by only 0.10 eV, which is within this method's error, so it may not be stable at all.", "The chemical potentials rest on energies at 0 K in r²SCAN+rVV10, by our DFT code, of the elements, the host and any competing phases, each relaxed within its symmetry and searched for lower magnetic states in small cells. Those phases were picked from lists of known and predicted crystals by earlier calculations and learned potentials' estimates, so one may have been missed. Unmeasured cells that seem to be only the host with a little of the guest weren't counted."], "on HSE06": ["Our DFT code then relaxed the perfect cell and eight of the defect's structures in HSE06, on the same lattice but without dispersion forces. The perfect cell's atoms hardly moved. The valence-band top is the perfect cell's highest level, moved by HSE06's step from its k-point to the true top, and the gap of 0.4 eV is HSE06's by our DFT code. Spin–orbit coupling is left out, and may narrow that gap by up to a few tenths of an eV.", "At each structure's end our DFT code searched for a lower electronic state, with the net spin free. The atoms were held in that search, so it can miss a state that is lower only once they have moved. For the states that count it found none more than 0.03 eV lower.", "With r²SCAN+rVV10, VASP also relaxed the states that are stable or nearly so in a larger supercell, of 128 atoms whose images lie 18.4 Å apart, and corrected them likewise. That changed their energies by −0.03 eV at +2, +0.01 eV at +1 and +0.02 eV at 0. In that cell they and the perfect crystal were last relaxed with four k-points in place of one, which by itself changed their energies by up to 0.02 eV, except that a state with a trapped or a widely spread carrier kept one, and takes that change from a state without it. HSE06 wasn't run in that cell, and its energies at those charges are given the same changes. Any other charge takes the change of the nearest one that was repeated without a trapped carrier. Where its own electron is spread and not trapped, that state takes the change of the one without it.", "As the Fermi level rises through the gap, the defect's charge goes from +1 to 0. (+1/0) lies 0.14 eV above the valence-band top and 0.22 eV below the conduction-band bottom. No negative state was found to be stable in the gap.", "Counting from the valence-band top, the study from r²SCAN+rVV10's energies, in the same gap, has (+2/+1) at 0.02 eV; (+1/0) at 0.22 eV.", "At a charge of +1, with one unpaired electron and 81% of the atoms' spin on one Ta, it has 4 Sb at 2.73 Å, where In had 4 Sb at 2.82 Å. At a charge of 0, with two unpaired electrons and 77% of the atoms' spin on one Ta, it has 4 Sb at 2.75 Å, where In had 4 Sb at 2.82 Å.", "The defect's own relaxation in HSE06 gained 0.01 eV at +2, 0.00 eV at +1, 0.00 eV at 0, 0.00 eV at −1, 0.00 eV at −2, 0.00 eV at −3 and 0.01 eV at −4.", "Where Ta has a partly filled d or f shell, its levels are less sure, since its starting structures and spins come from semilocal functionals, and a hybrid too can misplace such a shell."], "on DD-RSH-CAM": ["Our DFT code then relaxed the perfect cell and eight of the defect's structures in DD-RSH-CAM, on the same lattice but without dispersion forces. The perfect cell's atoms hardly moved. The valence-band top is the perfect cell's highest level, moved by DD-RSH-CAM's step from its k-point to the true top, and the gap of 0.4 eV is DD-RSH-CAM's by our DFT code. Spin–orbit coupling is left out, and may narrow that gap by up to a few tenths of an eV. DD-RSH-CAM's share of exact exchange falls from 100% at short range to 7% at long range, which is the inverse of the crystal's electronic permittivity, and is half way between at 0.4 Å.", "At each structure's end our DFT code searched for a lower electronic state, with the net spin free. The atoms were held in that search, so it can miss a state that is lower only once they have moved. For the states that count it found none more than 0.03 eV lower.", "With r²SCAN+rVV10, VASP also relaxed the states that are stable or nearly so in a larger supercell, of 128 atoms whose images lie 18.4 Å apart, and corrected them likewise. That changed their energies by −0.03 eV at +2, +0.01 eV at +1 and +0.02 eV at 0. In that cell they and the perfect crystal were last relaxed with four k-points in place of one, which by itself changed their energies by up to 0.02 eV, except that a state with a trapped or a widely spread carrier kept one, and takes that change from a state without it. DD-RSH-CAM wasn't run in that cell, and its energies at those charges are given the same changes. Any other charge takes the change of the nearest one that was repeated without a trapped carrier. Where its own electron is spread and not trapped, that state takes the change of the one without it.", "As the Fermi level rises through the gap, the defect's charge goes from +1 to 0. (+1/0) lies 0.12 eV above the valence-band top and 0.32 eV below the conduction-band bottom. No negative state was found to be stable in the gap.", "Counting from the valence-band top, the study from r²SCAN+rVV10's energies, in HSE06's gap of 0.4 eV, has (+2/+1) at 0.02 eV; (+1/0) at 0.22 eV. That puts (+2/+1) 0.34 eV and (+1/0) 0.14 eV below HSE06's conduction-band bottom.", "At a charge of +1, with one unpaired electron and 83% of the atoms' spin on one Ta, it has 4 Sb at 2.73 Å, where In had 4 Sb at 2.82 Å. At a charge of 0, with two unpaired electrons and 78% of the atoms' spin on one Ta, it has 4 Sb at 2.75 Å, where In had 4 Sb at 2.82 Å.", "The defect's own relaxation in DD-RSH-CAM gained 0.00 eV at +2, 0.00 eV at +1, 0.00 eV at 0, 0.00 eV at −1, 0.00 eV at −2, 0.00 eV at −3 and 0.01 eV at −4.", "Where Ta has a partly filled d or f shell, its levels are less sure, since its starting structures and spins come from semilocal functionals, and a hybrid too can misplace such a shell."]}, "run_times": ["HSE06 single point, with a search for lower states, in our DFT code (54 atoms): 195 s on 8 vCPUs (AMD EPYC).", "HSE06 relaxation, with a search for lower states, in our DFT code, 9 runs (54 atoms): 96 to 3,166 s each on 8 vCPUs (AMD EPYC, Intel Xeon).", "HSE06 band edges of the host in our DFT code (2 atoms): 6 s on 16 vCPUs (AMD EPYC).", "DD-RSH-CAM single point, with a search for lower states, in our DFT code (54 atoms): 255 s on 8 vCPUs (AMD EPYC).", "DD-RSH-CAM relaxation, with a search for lower states, in our DFT code, 9 runs (54 atoms): 141 to 1,525 s each on 8 vCPUs (AMD EPYC).", "DD-RSH-CAM band edges of the host in our DFT code (2 atoms): 6 s on 16 vCPUs (AMD EPYC).", "HSE06 single point of a reference in our DFT code, 2 runs (1 atoms): 13 to 15 s each on 8 vCPUs (AMD EPYC).", "r²SCAN+rVV10 single point, with a search for lower states, in our DFT code, 4 runs (54 atoms): 46 to 512 s each on 8 vCPUs (AMD EPYC, Intel Xeon).", "r²SCAN+rVV10 single point of a reference in our DFT code, 2 runs (1 atoms): 3 to 4 s each on 8 vCPUs (AMD EPYC)."]}